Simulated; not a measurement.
{"formula": "Sr2CaCu2O4Cl2", "space_group": "I4/mmm", "property": "band gap", "method": {"name": "HSE06, without phonons or spin–orbit coupling", "program": "dft", "known_error": "In our tests on nine magnetic oxides of copper, HSE06's gap was always wider than the measured one, by 1.4 eV on average."}, "notes": ["Whether the gap is direct is judged in the zone of the magnetic cell, which is twice as large as the crystal's primitive cell and folds its bands.", "Excitations within a partly filled d shell can absorb light far below this gap.", "The remaining notes are on the crystal's structure and ground state.", "r²SCAN can choose the wrong magnetic order, or give one to a crystal that really has none."], "structure": {"cell": {"a": 3.9, "c": 22.29}, "sites": [["Sr", "4e", 0, 0, 0.1466], ["Ca", "2a", 0, 0, 0], ["Cu", "4e", 0, 0, 0.4329], ["O", "8g", 0, 0.5, 0.0703], ["Cl", "4e", 0, 0, 0.2994]], "relaxed_in": "r²SCAN", "starting_structure": "a calculated one from the Open Quantum Materials Database"}, "values": {"band_gap_eV": 2.54, "gap_type": "indirect", "least_direct_gap_eV": 3.47, "sizes_of_the_largest_moments_within_atomic_spheres_μB": {"Cu": 0.66}}, "ground_state": {"method": "r²SCAN", "program": "dft", "energy_above_hull_meV_per_atom": 4, "band_gap_eV": 0.41, "magnetic_order": "antiferromagnetic"}, "run_times": {"this_property": ["HSE06 single point with band energies (22 atoms, 20 k-points, bands at 5 k-points, spin-polarised): 1.8 min on 16 vCPUs (Intel Xeon)."]}}